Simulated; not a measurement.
{"formula": "Sc2Mn2Si2C", "space_group": "C2/m", "property": "relaxed structure and formation energy", "method": {"name": "r²SCAN", "program": "dft", "known_error": "On magnetic metals in our tests, it missed measured formation enthalpies by 0.08 eV per atom and volumes by 2% on average. Its competing phases and elements may have used any of our builds. Put on one zero, their energies agreed within 0.13 meV per atom in nine of ten, but about one magnetic run in fifty ended in another state."}, "notes": ["A learned potential took the relaxation's first steps, and DFT finished it. No distortion of lower symmetry was looked for, except any that an order of spins or orbitals brings, so the crystal may be unstable against one.", "The hull is built from a list of measured and predicted phases of these elements, in the same method. Most of those were relaxed by a learned potential and then loosely by DFT, which in a few left the potential's cell as it was.", "In our tests the cohesive energies of 22 transition metals missed by 0.4 eV per atom on average, and a compound carries its elements' errors in proportion.", "The states at the Fermi level are averaged over about 0.1 eV.", "Our list of phases has no other structure of this formula, so none was compared.", "r²SCAN can give a metal moments that are too large, or that the real one lacks, and can choose the wrong order."], "values": {"formation_energy_eV_per_atom": -0.615, "energy_above_hull_meV_per_atom": 0, "cohesive_energy_eV_per_atom": 5.11, "band_gap_eV": 0.0, "states_at_fermi_level_per_eV_per_atom": 0.37, "unenhanced_sommerfeld_coefficient_mJ_per_K2_per_mol_of_atoms": 0.87, "density_g_per_cm3": 4.51, "volume_Å3_per_atom": 14.11, "magnetic_order": "antiferromagnetic", "kind_of_order_is_decided_in_this_method": true, "net_moment_μB_per_formula_unit": 0.0, "dimensions_of_bonding": 3, "is_polar": false, "nearest_neighbours_Å": {"Mn–C": 1.82, "Mn–Si": 2.31, "Sc–C": 2.41}, "neighbours": {"Sc": "2 C at 2.41 Å (97° apart), 5 Si (2 at 2.83, 1 at 2.84 and 2 at 2.92 Å), 6 Mn at 3.00 to 3.35 Å and 5 Sc (1 at 3.18, 2 at 3.60 and 2 at 3.61 Å)", "Mn": "1 C at 1.82 Å, 3 Si (2 at 2.31 and 1 at 2.40 Å), 2 Mn at 2.58 Å and 6 Sc at 3.00 to 3.35 Å", "Si": "3 Mn (2 at 2.31 and 1 at 2.40 Å), 1 Si at 2.42 Å and 5 Sc (2 at 2.83, 1 at 2.84 and 2 at 2.92 Å)", "C": "2 Mn at 1.82 Å (180° apart) and 4 Sc at 2.41 Å [CMn₂Sc₄ octahedron, angles 83 to 97°]"}, "lowest_mixture_of_other_formulas": [{"formula": "ScMn2Si2", "space_group": "I4/mmm", "share_of_atoms": 0.536, "formation_energy_eV_per_atom": -0.58, "structure_is_by_analogy": true}, {"formula": "Sc3MnC4", "space_group": "Immm", "share_of_atoms": 0.286, "formation_energy_eV_per_atom": -0.554, "structure_is_by_analogy": true}, {"formula": "Sc2MnSi2", "space_group": "C2/m", "share_of_atoms": 0.179, "formation_energy_eV_per_atom": -0.754, "structure_is_by_analogy": true}], "energy_above_that_mixture_meV_per_atom": -11}, "structure": {"cell": {"a": 10.229, "b": 3.613, "c": 6.582, "beta": 125.74}, "sites": [["Sc", "4i", 0.4337, 0, 0.7134], ["Mn", "4i", 0.2043, 0, 0.0861], ["Si", "4i", 0.1415, 0, 0.6726], ["C", "2a", 0, 0, 0]], "relaxed_in": "r²SCAN", "before_relaxation": {"source": "a calculated one, made by putting other elements into a structure from the Materials Project or the Crystallography Open Database and relaxing it with the learned potential PET-OMat", "space_group": "C2/m", "cell": {"a": 10.25, "b": 3.612, "c": 6.584, "beta": 126.03}, "sites": [["Sc", "4i", 0.4318, 0, 0.7105], ["Mn", "4i", 0.2029, 0, 0.0836], ["Si", "4i", 0.1418, 0, 0.6764], ["C", "2a", 0, 0, 0]]}}, "notes_on_the_results": {"notes": ["The formation energy is relative to hcp Sc (ferromagnetic in r²SCAN, unlike the real metal; the moments lower that metal by about 40 meV per Sc atom), antiferromagnetic δ-Mn (lower in r²SCAN than its usual form), diamond Si and graphite.", "The relaxed crystal is itself among the listed phases, one from OQMD."]}, "run_times": {"relaxation_and_ground_state": ["r²SCAN single point, 7 runs (7 atoms): from 11 s (360 k-points, light settings) to 16 s (288 k-points, spin-polarised, light settings) on 4 vCPUs (AMD EPYC), summing to 96 s.", "r²SCAN single point, 15 runs (spin-polarised): from 9 s (14 atoms, 180 k-points, light settings) to 29 s (14 atoms, 480 k-points) on 16 vCPUs (AMD EPYC), summing to 3.6 min.", "r²SCAN relaxation, 4 runs (spin-polarised): from 16 s (7 atoms, 432 k-points, 5 steps) to 22 s (7 atoms, 400 k-points, 7 steps) on 16 vCPUs (AMD EPYC), summing to 74 s.", "r²SCAN single point with band energies (14 atoms, 480 k-points, bands at 314 k-points, spin-polarised): 49 s on 16 vCPUs (AMD EPYC).", "Together these used 97 vCPU-minutes."]}}